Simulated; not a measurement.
{"formula": "SrIr2As2", "space_group": "I4/mmm", "property": "phonon spectrum", "method": {"name": "harmonic phonons by finite displacements in r²SCAN", "program": "Our DFT code for the forces and phonopy 4.13 for the interpolation, with our own scripts for the force constants and sums", "known_error": "In our tests of r²SCAN, 11 of 136 crystals with a measured structure had an imaginary mode, and in 7 crystals whose lowest mode was at 20i to 73i cm⁻¹, VASP's lay within 9 cm⁻¹ of it."}, "notes": ["The force constants are from frozen waves at 10 distinct wavevectors, on a superlattice that is at least 11 Å across. The softest waves were calculated again with more k-points.", "The electrons are smeared by 0.15 eV, which weakens any anomaly that comes from the Fermi surface.", "The zone's boundary is listed only where a wave doubles the cell.", "In a metal an imaginary mode can depend on the functional: in our test on a compound without moments, one of about 70i cm⁻¹ in r²SCAN was a real 75 in PBEsol.", "The k-points can move a metal's low modes far: in our tests a denser mesh raised one by half in one metal, and made a large imaginary one real in another.", "The dispersion's lines are in the reciprocal axes of the conventional cell, and run from Γ up to the wave that doubles the primitive cell. A point with * is interpolated, which is least sure for the lowest branches, and can make a real mode imaginary. A mode with * that lies below the lowest calculated one may be the interpolation's own error.", "A negative frequency is an imaginary one.", "Wavevectors q are in the reciprocal axes of the conventional cell.", "The values leave out spin–orbit coupling."], "caution": "Some of these results are doubtful; see the notes after them.", "structure": {"cell": {"a": 4.056, "c": 12.282}, "sites": [["Sr", "2a", 0, 0, 0], ["Ir", "4d", 0, 0.5, 0.25], ["As", "4e", 0, 0, 0.3634]], "relaxed_in": "r²SCAN", "starting_structure": "a calculated one from the Materials Cloud three-dimensional crystals database, as copied in the data set Massive Atomic Diversity"}, "values": {"has_imaginary_modes": true, "most_imaginary_frequency_cm-1": -15, "most_imaginary_at": "q = (1/4, 1/4, 0)", "highest_frequency_cm-1": 265, "optical_frequencies_at_gamma_cm-1": [85, 85, 94, 104, 104, 107, 210, 210, 218, 218, 224, 265], "frequencies_at_zone_boundary_cm-1": {"q = (1/2, 1/2, 0)": [-13, 39, 67, 98, 106, 107, 107, 108, 109, 203, 204, 217, 224, 234, 238], "q = (0, 0, 1)": [22, 22, 60, 77, 78, 78, 110, 118, 118, 208, 208, 220, 220, 227, 246], "q = (1/2, 0, 1/2)": [49, 50, 79, 81, 92, 97, 116, 129, 136, 205, 208, 209, 209, 223, 228]}, "dispersion_cm-1": {"(ζ, 0, 0)": {"ζ = 0": [0, 0, 0, 85, 85, 94, 104, 104, 107, 210, 210, 218, 218, 224, 265], "ζ = 1/4*": [18, 52, 74, 85, 88, 101, 102, 106, 125, 203, 208, 211, 214, 228, 244], "ζ = 1/2": [44, 58, 79, 82, 89, 98, 116, 131, 135, 206, 209, 209, 210, 223, 228], "ζ = 3/4*": [48, 54, 61, 81, 83, 102, 107, 114, 132, 208, 209, 211, 215, 231, 232], "ζ = 1": [22, 22, 60, 77, 78, 78, 110, 118, 118, 208, 208, 220, 220, 227, 246]}, "(ζ, ζ, 0)": {"ζ = 0": [0, 0, 0, 85, 85, 94, 104, 104, 107, 210, 210, 218, 218, 224, 265], "ζ = 1/8*": [7, 31, 64, 88, 89, 93, 103, 106, 116, 207, 209, 213, 213, 229, 253], "ζ = 1/4": [-15, 53, 83, 94, 98, 99, 102, 106, 133, 199, 203, 203, 221, 233, 234], "ζ = 1/3*": [-19, 52, 80, 98, 98, 101, 104, 115, 129, 199, 203, 206, 223, 232, 234], "ζ = 3/8*": [-18, 48, 76, 97, 101, 102, 106, 114, 122, 200, 203, 209, 223, 234, 235], "ζ = 1/2": [-13, 39, 67, 98, 106, 107, 107, 108, 109, 203, 204, 217, 224, 234, 238]}, "(0, 0, ζ)": {"ζ = 0": [0, 0, 0, 85, 85, 94, 104, 104, 107, 210, 210, 218, 218, 224, 265], "ζ = 1/4*": [6, 6, 22, 84, 84, 93, 106, 106, 107, 210, 210, 218, 218, 224, 263], "ζ = 1/2": [14, 14, 40, 81, 81, 88, 108, 111, 111, 209, 209, 219, 219, 224, 257], "ζ = 3/4*": [20, 20, 54, 79, 79, 81, 109, 116, 116, 208, 208, 220, 220, 226, 250], "ζ = 1": [22, 22, 60, 77, 78, 78, 110, 118, 118, 208, 208, 220, 220, 227, 246]}}, "density_of_states": {"bin_width_cm-1": 20, "percent_of_modes": [1, 5, 7, 6, 16, 16, 8, 0, 0, 0, 25, 14, 1, 0], "percent_imaginary": 0.4}, "mean_frequency_cm-1": null, "zero_point_energy_meV_per_atom": null, "vibrational_entropy_J_per_K_mol_atoms": null, "isochoric_heat_capacity_J_per_K_mol_atoms": null}, "ground_state": {"method": "r²SCAN", "program": "our DFT code", "energy_above_hull_meV_per_atom": 29, "magnetic_order": "none"}, "notes_on_the_results": {"notes": ["There are imaginary modes at 2 of the 10 wavevectors that were calculated. The lowest calculated mode is 15i cm⁻¹ at q = (1/4, 1/4, 0). It has 77% of its kinetic energy on Ir and 21% on As, and moves the atoms mostly along c. Ir moves furthest. So the crystal, as calculated, would probably distort at 0 K, unless zero-point motion prevents it. Heat can make such a structure stable, which harmonic phonons can't show.", "The sums over the modes don't count as values, since they need every mode to be real. With every imaginary mode, which is 0.4% of all, taken as a real one of the same size, the sums over the zone give a mean frequency of 139 cm⁻¹, a zero-point energy of 25.8 meV per atom, and at 298 K an entropy of 39.7 and a heat capacity of 23.8 J/(K·mol of atoms). The lowest gap in the spectrum runs from 138 to 199 cm⁻¹.", "The remaining notes are on the crystal's structure and ground state.", "The crystal lies 29 meV per atom above another structure of this formula, one built by analogy with a form of SrIr₂P₂, in space group P3_221."]}, "run_times": {"this_property": ["Our DFT code, r²SCAN single point, 2 runs (5 atoms): 12 s (1,024 k-points) and 23 s (2,048 k-points) on 4 vCPUs (AMD EPYC).", "Our DFT code, r²SCAN single point, 43 runs: from 17 s (5 atoms, 1,024 k-points) to 2.8 min (20 atoms, 512 k-points) on 16 vCPUs (AMD EPYC), summing to 43 min.", "phonopy, phonon spectrum and thermal properties from given force constants (5 atoms): 2 s on 4 vCPUs (AMD EPYC).", "phonopy, phonon density of states from given force constants (5 atoms): 2 s on 4 vCPUs (AMD EPYC).", "phonopy, phonon dispersion from given force constants (5 atoms): 2 s on 4 vCPUs (AMD EPYC).", "Together these used 12 vCPU-hours."]}}